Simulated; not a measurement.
{"formula": "Bi2Ge3Se6", "space_group": "R3m", "property": "shifts of the vibrations at Γ with pressure", "method": {"name": "harmonic modes at Γ, from force constants by displacements in r²SCAN+rVV10, in cells with 2% less and more volume, with the shape and atoms relaxed", "program": "The DFT code, with our own scripts for the modes and their slopes", "known_error": "In our only test on a metal, Sb, the slope was nearly twice the measured one, while in 14 insulators without moments, half of 62 measured slopes, all under 10 cm⁻¹ per GPa, were met within 0.4."}, "notes": ["A Grüneisen parameter is −d ln ν/d ln V, and a slope is that times the frequency over the bulk modulus, both at zero pressure and 0 K.", "Under 50 cm⁻¹ neither a Grüneisen parameter nor a slope counts as a value, since a small error in the forces can change them much.", "In our tests, two codes' Grüneisen parameters differed by up to 0.15 for lines above 170 cm⁻¹, and mostly by up to 0.4 for those from 90 to 150, and none under 90 was compared. For a line near 90 cm⁻¹ that pressure softens fast, they were −5.9 and −4.4.", "In our tests on 20 non-magnetic metals in r²SCAN, 1.5 times the k-points along each axis changed the highest line's Grüneisen parameter by 3% or less in 18, and by 10 and 14% in the other two.", "The k-points can move a metal's low modes far: in our tests a denser mesh raised one by half in one metal, and made a large imaginary one real in another.", "The vibrations are calculated without spin–orbit coupling, which can shift them with such heavy atoms."], "caution": "Some of these results are doubtful; see the notes after them.", "structure": {"cell": {"a": 3.968, "c": 62.151}, "sites": [["Bi", "3a", 0, 0, 0], ["Bi", "3a", 0, 0, 0.2685], ["Ge", "3a", 0, 0, 0.4526], ["Ge", "3a", 0, 0, 0.5388], ["Ge", "3a", 0, 0, 0.7291], ["Se", "3a", 0, 0, 0.0832], ["Se", "3a", 0, 0, 0.1852], ["Se", "3a", 0, 0, 0.3606], ["Se", "3a", 0, 0, 0.6346], ["Se", "3a", 0, 0, 0.8063], ["Se", "3a", 0, 0, 0.9083]], "relaxed_in": "r²SCAN+rVV10", "starting_structure": "a calculated one from the Alexandria database"}, "values": {"highest_mode_slope_cm-1_per_GPa": 3.4, "highest_mode_gruneisen_parameter": 0.44, "least_gruneisen_parameter_of_modes_from_50_cm-1": -0.39, "modes": [{"frequency_cm-1": 26, "symmetry": "E", "allowed_in": "Raman and infrared", "gruneisen_parameter": null, "slope_cm-1_per_GPa": null, "kinetic_energy_and_motion": "Se 40%, Ge 34%, Bi 26%"}, {"frequency_cm-1": 33, "symmetry": "E", "allowed_in": "Raman and infrared", "gruneisen_parameter": null, "slope_cm-1_per_GPa": null, "kinetic_energy_and_motion": "Se 41%, Ge 34%, Bi 25%"}, {"frequency_cm-1": 35, "symmetry": "A1", "allowed_in": "Raman and infrared", "gruneisen_parameter": null, "slope_cm-1_per_GPa": null, "kinetic_energy_and_motion": "Se 48%, Ge 29%, Bi 23%"}, {"frequency_cm-1": 42, "symmetry": "E", "allowed_in": "Raman and infrared", "gruneisen_parameter": null, "slope_cm-1_per_GPa": null, "kinetic_energy_and_motion": "Bi 55%, Se 28%, Ge 17%"}, {"frequency_cm-1": 46, "symmetry": "A1", "allowed_in": "Raman and infrared", "gruneisen_parameter": null, "slope_cm-1_per_GPa": null, "kinetic_energy_and_motion": "Se 53%, Ge 43%"}, {"frequency_cm-1": 52, "symmetry": "E", "allowed_in": "Raman and infrared", "gruneisen_parameter": 3.5, "slope_cm-1_per_GPa": 6.2, "kinetic_energy_and_motion": "Ge 50%, Se 42%"}, {"frequency_cm-1": 67, "symmetry": "A1", "allowed_in": "Raman and infrared", "gruneisen_parameter": 4.6, "slope_cm-1_per_GPa": 10.3, "kinetic_energy_and_motion": "Se 54%, Ge 36%"}, {"frequency_cm-1": 74, "symmetry": "A1", "allowed_in": "Raman and infrared", "gruneisen_parameter": 2.2, "slope_cm-1_per_GPa": 5.5, "kinetic_energy_and_motion": "Bi 49%, Se 43%"}, {"frequency_cm-1": 98, "symmetry": "E", "allowed_in": "Raman and infrared", "gruneisen_parameter": 0.9, "slope_cm-1_per_GPa": 3.0, "kinetic_energy_and_motion": "Se 76%, Bi 22%"}, {"frequency_cm-1": 117, "symmetry": "E", "allowed_in": "Raman and infrared", "gruneisen_parameter": -0.3, "slope_cm-1_per_GPa": -1.1, "kinetic_energy_and_motion": "Se 77%, Bi 18%"}, {"frequency_cm-1": 127, "symmetry": "E", "allowed_in": "Raman and infrared", "gruneisen_parameter": -0.1, "slope_cm-1_per_GPa": -0.5, "kinetic_energy_and_motion": "Se 91%"}, {"frequency_cm-1": 143, "symmetry": "A1", "allowed_in": "Raman and infrared", "gruneisen_parameter": -0.2, "slope_cm-1_per_GPa": -1.0, "kinetic_energy_and_motion": "Se 95%"}, {"frequency_cm-1": 149, "symmetry": "E", "allowed_in": "Raman and infrared", "gruneisen_parameter": 0.3, "slope_cm-1_per_GPa": 1.6, "kinetic_energy_and_motion": "Se 54%, Ge 45%; stretches Ge–Se"}, {"frequency_cm-1": 162, "symmetry": "E", "allowed_in": "Raman and infrared", "gruneisen_parameter": 0.7, "slope_cm-1_per_GPa": 3.6, "kinetic_energy_and_motion": "Se 53%, Ge 47%; stretches Ge–Se"}, {"frequency_cm-1": 165, "symmetry": "E", "allowed_in": "Raman and infrared", "gruneisen_parameter": 0.8, "slope_cm-1_per_GPa": 4.5, "kinetic_energy_and_motion": "Se 56%, Ge 44%; stretches Ge–Se"}, {"frequency_cm-1": 173, "symmetry": "A1", "allowed_in": "Raman and infrared", "gruneisen_parameter": -0.39, "slope_cm-1_per_GPa": -2.3, "kinetic_energy_and_motion": "Se 63%, Bi 35%"}, {"frequency_cm-1": 179, "symmetry": "A1", "allowed_in": "Raman and infrared", "gruneisen_parameter": -0.14, "slope_cm-1_per_GPa": -0.8, "kinetic_energy_and_motion": "Se 66%, Bi 33%"}, {"frequency_cm-1": 210, "symmetry": "A1", "allowed_in": "Raman and infrared", "gruneisen_parameter": 0.05, "slope_cm-1_per_GPa": 0.4, "kinetic_energy_and_motion": "Ge 52%, Se 46%; stretches Ge–Se"}, {"frequency_cm-1": 223, "symmetry": "A1", "allowed_in": "Raman and infrared", "gruneisen_parameter": 0.34, "slope_cm-1_per_GPa": 2.6, "kinetic_energy_and_motion": "Ge 55%, Se 44%; stretches Ge–Se"}, {"frequency_cm-1": 227, "symmetry": "A1", "allowed_in": "Raman and infrared", "gruneisen_parameter": 0.44, "slope_cm-1_per_GPa": 3.4, "kinetic_energy_and_motion": "Ge 55%, Se 45%; stretches Ge–Se"}], "bulk_modulus_GPa": 30, "percent_change_of_axes_for_1_percent_of_volume": {"a": 0.18, "c": 0.64}}, "ground_state": {"method": "r²SCAN+rVV10", "program": "dft", "energy_above_hull_meV_per_atom": 78, "magnetic_order": "none"}, "notes_on_the_results": {"notes": ["If it's really a metal, free electrons largely hide the infrared lines.", "A separate calculation of its harmonic spectrum, by frozen waves, found no imaginary mode at its own wavevectors."]}, "run_times": {"this_property": ["r²SCAN+rVV10 relaxation in a fixed cell, 7 runs (11 atoms, 361 k-points): from 20 s (4 steps) to 75 s (6 steps) on 16 vCPUs, summing to 5.7 min.", "r²SCAN+rVV10 finite-difference Γ-point phonons with their ground state, 3 runs (11 atoms, 361 k-points): 10 to 23 min each on 16 vCPUs, summing to 54 min.", "Together these used 16 vCPU-hours."]}}